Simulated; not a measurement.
{"material": "Rh(001) on MgSiN₂(010) (β-NaFeO₂ structure)", "family": "metal films on covalent crystals", "design": {"metal": "Rh(001)", "substrate": "MgSiN2(010)"}, "interface": "Rh(001) on MgSiN₂(010) (β-NaFeO₂ structure)", "metal_structure": "fcc", "model": "A clean film on a clean face, at 0 K. It is strained to a common cell with at least six of its atoms to a layer, and never to a smaller one or a multiple of that, even where the two lattices match, so it usually meets the face at many different sites. The work of adhesion is the work to part them, or twice the metal's surface energy if that is less. The contact angle follows from it by the Young–Dupré equation.", "method": "r²SCAN+rVV10 with PAW at 450 eV, in the DFT code. The learned potential PET-MAD searched for the face's reconstruction and the film's placing, and DFT relaxed the lowest that it found, with the ceramic's lower half held and the film's outer layers rigid. There is no dipole correction. Each material's crystal and surface energy, and an insulator's band edges, were calculated once beforehand, and aren't among this design's timed runs.", "check_against_measurements": {"summary": "This method failed its check. The work of adhesion was compared with published wetting, mostly read at second hand. Nearly all is of liquid drops, whose works were divided by 0.78, the median ratio of the liquids' measured tensions to the calculated surface energies. On 27 pairs, changes were 0.65 J/m² off, where 0.45 was allowed and predicting none gives 0.61, and the values were 0.7 J/m² too high on average, perhaps because the measured faces were oxidised. Changes of metal on one crystal were 0.44 off, against 0.70, and changes of crystal 0.92, against 0.36. The angle was not scored, and the height and the barrier are unchecked. Only six of the listed crystals were compared, and no film of Sb, Bi or a compound.", "properties": {}}, "work_of_adhesion_J_per_m2": 2.61, "work_to_part_J_per_m2": 2.61, "work_to_part_before_sides_relax_J_per_m2": 3.72, "work_to_part_by_PET_MAD_J_per_m2": 1.97, "given_back_as_sides_relax_J_per_m2": {"film": 0.28, "ceramic": 0.83}, "contact_angle_degrees": 99, "metal_surface_energy_J_per_m2": 3.08, "ceramic_surface_energy_mean_of_both_faces_J_per_m2": 2.35, "first_layer_above_highest_ceramic_atom_angstrom": 1.67, "first_layer_to_nearest_ceramic_atom": {"Rh–N": {"least_angstrom": 2.0, "mean_angstrom": 2.46, "film_atoms": 14, "film_atoms_near_the_least": 9, "near_means_within_angstrom": 0.35}, "Rh–Si": {"least_angstrom": 2.29, "mean_angstrom": 2.85, "film_atoms": 14, "film_atoms_near_the_least": 5, "near_means_within_angstrom": 0.35}, "Rh–Mg": {"least_angstrom": 2.45, "mean_angstrom": 3.03, "film_atoms": 14, "film_atoms_near_the_least": 5, "near_means_within_angstrom": 0.35}}, "in_the_top_angstrom_of_a_cell_of_the_bare_face": "2 N, 1 Mg and 1 Si", "area_angstrom2": 104.8, "film_principal_strains": [0.0621, -0.0176], "angle_as_laid_between_film_shortest_in_plane_bond_and_face_shortest_repeat_degrees": 0.0, "k_mesh": [5, 2, 1], "electron_barrier_with_HSE06_edges_eV": 3.24, "ceramic_HSE06_gap_on_its_mesh_eV": 5.58, "barrier_range_over_the_middle_atoms_eV": 0.31, "barrier_definition": "The bulk's HSE06 conduction edge, lined up on the electrostatic potential at the slab's middle atoms, less the slab's r²SCAN+rVV10 Fermi level. The range is the span of those atoms' line-ups. That span is between single sites of a thin, relaxed slab, and isn't the mean's error. In 173 test designs the innermost atoms alone moved the mean by at most about 0.25 eV.", "bulk_HSE06_and_r2SCAN_edges_seconds_on_16_CPUs": 57, "crystals": ["MgSiN₂ is indexed in Pna21, with a = 5.263 Å, b = 6.444 Å, c = 4.979 Å, as DFT relaxed it. It started from the Materials Project's entry mp-3677, which PET-MAD relaxed first."], "structure_relaxed_by_PET_MAD": {"cell_angstrom": [[0.0, 5.263, 0.0], [-19.915, 0.0, 0.0], [0.0, 0.0, 30.121]], "elements": ["N", "N", "N", "N", "Si", "Si", "Si", "Si", "Mg", "Mg", "Mg", "Mg", "N", "N", "N", "N", "N", "N", "N", "N", "Mg", "Mg", "Mg", "Mg", "Si", "Si", "Si", "Si", "N", "N", "N", "N", "N", "N", "N", "N", "Si", "Si", "Si", "Si", "Mg", "Mg", "Mg", "Mg", "N", "N", "N", "N", "N", "N", "N", "N", "Mg", "Mg", "Mg", "Mg", "Si", "Si", "Si", "Si", "N", "N", "N", "N", "N", "N", "N", "N", "Si", "Si", "Si", "Si", "Mg", "Mg", "Mg", "Mg", "N", "N", "N", "N", "N", "N", "N", "N", "Mg", "Mg", "Mg", "Mg", "Si", "Si", "Si", "Si", "N", "N", "N", "N", "N", "N", "N", "N", "Si", "Si", "Si", "Si", "Mg", "Mg", "Mg", "Mg", "N", "N", "N", "N", "N", "N", "N", "N", "Mg", "Mg", "Mg", "Mg", "Si", "Si", "Si", "Si", "N", "N", "N", "N", "Rh", "Rh", "Rh", "Rh", "Rh", "Rh", "Rh", "Rh", "Rh", "Rh", "Rh", "Rh", "Rh", "Rh", "Rh", "Rh", "Rh", "Rh", "Rh", "Rh", "Rh", "Rh", "Rh", "Rh", "Rh", "Rh", "Rh", "Rh", "Rh", "Rh", "Rh", "Rh", "Rh", "Rh", "Rh", "Rh", "Rh", "Rh", "Rh", "Rh", "Rh", "Rh", "Rh", "Rh", "Rh", "Rh", "Rh", "Rh", "Rh", "Rh", "Rh", "Rh", "Rh", "Rh", "Rh", "Rh"], "positions_angstrom": [[-12.918, 3.154, 5.5], [-7.94, 3.154, 5.5], [-2.961, 3.154, 5.5], [-17.897, 3.154, 5.5], [-12.365, 4.611, 5.992], [-7.386, 4.611, 5.992], [-2.408, 4.611, 5.992], [-17.344, 4.611, 5.992], [-9.965, 3.083, 5.652], [-4.986, 3.083, 5.652], [-0.007, 3.083, 5.652], [-14.943, 3.083, 5.652], [-10.74, 4.98, 5.897], [-5.761, 4.98, 5.897], [-0.783, 4.98, 5.897], [-15.719, 4.98, 5.897], [-13.225, 0.272, 7.119], [-8.246, 0.272, 7.119], [-3.268, 0.272, 7.119], [-18.204, 0.272, 7.119], [-12.497, 2.146, 7.232], [-7.518, 2.146, 7.232], [-2.54, 2.146, 7.232], [-17.476, 2.146, 7.232], [-14.958, 0.374, 7.292], [-9.979, 0.374, 7.292], [-5.001, 0.374, 7.292], [-0.022, 0.374, 7.292], [-10.403, 2.058, 7.475], [-5.424, 2.058, 7.475], [-0.446, 2.058, 7.475], [-15.382, 2.058, 7.475], [-10.403, 4.689, 8.716], [-5.425, 4.689, 8.716], [-0.446, 4.689, 8.716], [-15.382, 4.689, 8.716], [-14.933, 2.996, 8.892], [-9.954, 2.996, 8.892], [-4.976, 2.996, 8.892], [-19.912, 2.996, 8.892], [-12.513, 4.809, 8.953], [-7.534, 4.809, 8.953], [-2.556, 4.809, 8.953], [-17.492, 4.809, 8.953], [-13.203, 2.875, 9.087], [-8.224, 2.875, 9.087], [-3.245, 2.875, 9.087], [-18.181, 2.875, 9.087], [-10.716, 2.374, 10.322], [-5.738, 2.374, 10.322], [-0.759, 2.374, 10.322], [-15.695, 2.374, 10.322], [-10.017, 0.445, 10.502], [-5.038, 0.445, 10.502], [-0.06, 0.445, 10.502], [-14.996, 0.445, 10.502], [-12.446, 2.261, 10.52], [-7.467, 2.261, 10.52], [-2.489, 2.261, 10.52], [-17.425, 2.261, 10.52], [-12.893, 0.573, 10.713], [-7.914, 0.573, 10.713], [-2.935, 0.573, 10.713], [-17.871, 0.573, 10.713], [-12.882, 3.201, 11.945], [-7.913, 3.204, 11.938], [-2.938, 3.207, 11.928], [-17.861, 3.204, 11.938], [-12.454, 4.897, 12.144], [-7.477, 4.896, 12.13], [-2.482, 4.89, 12.107], [-17.418, 4.895, 12.134], [-10.043, 3.072, 12.16], [-5.051, 3.079, 12.142], [-0.05, 3.073, 12.134], [-14.998, 3.07, 12.154], [-10.722, 5.023, 12.334], [-5.746, 5.017, 12.32], [-0.756, 5.004, 12.3], [-15.692, 5.014, 12.327], [-13.217, 0.232, 13.589], [-8.227, 0.249, 13.566], [-3.247, 0.264, 13.517], [-18.176, 0.25, 13.566], [-12.544, 2.186, 13.773], [-7.543, 2.187, 13.737], [-2.546, 2.177, 13.702], [-17.467, 2.182, 13.736], [-14.951, 0.358, 13.772], [-9.959, 0.369, 13.763], [-4.966, 0.378, 13.726], [-19.901, 0.369, 13.714], [-10.406, 2.058, 13.992], [-5.415, 2.063, 13.965], [-0.461, 2.046, 13.931], [-15.379, 2.054, 13.976], [-10.415, 4.686, 15.166], [-5.368, 4.693, 15.14], [-0.436, 4.672, 15.093], [-15.455, 4.684, 15.171], [-15.001, 3.015, 15.403], [-9.956, 3.025, 15.393], [-4.935, 3.023, 15.359], [0.01, 3.006, 15.32], [-12.504, 4.781, 15.444], [-7.457, 4.787, 15.377], [-2.532, 4.773, 15.27], [-17.564, 4.798, 15.476], [-13.274, 2.892, 15.621], [-8.222, 2.906, 15.583], [-3.215, 2.889, 15.553], [-18.211, 2.848, 15.548], [-10.785, 2.376, 16.785], [-5.688, 2.394, 16.787], [-0.69, 2.447, 16.79], [-15.859, 2.336, 16.762], [-9.935, 0.461, 16.886], [-4.855, 0.462, 16.849], [-0.454, 0.352, 16.9], [-15.037, 0.445, 16.914], [-12.511, 2.176, 17.006], [-7.418, 2.193, 16.948], [-2.421, 2.238, 16.945], [-17.596, 2.172, 17.018], [-12.973, 0.521, 17.15], [-7.879, 0.546, 17.047], [-2.72, 0.537, 17.005], [-17.965, 0.481, 17.336], [-16.59, 5.47, 19.009], [-13.564, 5.462, 19.097], [-10.847, 5.444, 19.214], [-7.937, 5.456, 19.032], [-5.152, 5.439, 19.278], [-2.371, 5.467, 19.031], [-19.195, 5.464, 19.061], [-16.17, 8.146, 18.804], [-13.489, 8.104, 19.055], [-10.672, 8.109, 18.869], [-7.932, 8.099, 19.1], [-5.16, 8.089, 18.85], [-2.36, 8.11, 19.153], [-19.548, 8.094, 18.699], [-17.913, 6.808, 20.897], [-15.09, 6.798, 20.849], [-12.229, 6.804, 20.927], [-9.395, 6.79, 20.874], [-6.574, 6.795, 20.909], [-3.724, 6.796, 20.908], [-0.82, 6.789, 20.836], [-17.908, 4.106, 20.868], [-15.127, 4.181, 20.854], [-12.238, 4.127, 20.928], [-9.41, 4.155, 20.878], [-6.586, 4.135, 20.912], [-3.732, 4.137, 20.91], [-0.791, 4.172, 20.821], [-16.506, 5.47, 22.727], [-13.661, 5.47, 22.727], [-10.816, 5.47, 22.727], [-7.971, 5.47, 22.727], [-5.126, 5.47, 22.727], [-2.281, 5.47, 22.727], [-19.351, 5.47, 22.727], [-16.506, 8.102, 22.727], [-13.661, 8.102, 22.727], [-10.816, 8.102, 22.727], [-7.971, 8.102, 22.727], [-5.126, 8.102, 22.727], [-2.281, 8.102, 22.727], [-19.351, 8.102, 22.727], [-17.928, 6.786, 24.621], [-15.083, 6.786, 24.621], [-12.238, 6.786, 24.621], [-9.393, 6.786, 24.621], [-6.548, 6.786, 24.621], [-3.703, 6.786, 24.621], [-0.858, 6.786, 24.621], [-17.928, 4.154, 24.621], [-15.083, 4.154, 24.621], [-12.238, 4.154, 24.621], [-9.393, 4.154, 24.621], [-6.548, 4.154, 24.621], [-3.703, 4.154, 24.621], [-0.858, 4.154, 24.621]]}, "structure_relaxed_by_DFT": {"cell_angstrom": [[0.0, 5.263, 0.0], [-19.915, 0.0, 0.0], [0.0, 0.0, 30.121]], "elements": ["N", "N", "N", "N", "Si", "Si", "Si", "Si", "Mg", "Mg", "Mg", "Mg", "N", "N", "N", "N", "N", "N", "N", "N", "Mg", "Mg", "Mg", "Mg", "Si", "Si", "Si", "Si", "N", "N", "N", "N", "N", "N", "N", "N", "Si", "Si", "Si", "Si", "Mg", "Mg", "Mg", "Mg", "N", "N", "N", "N", "N", "N", "N", "N", "Mg", "Mg", "Mg", "Mg", "Si", "Si", "Si", "Si", "N", "N", "N", "N", "N", "N", "N", "N", "Si", "Si", "Si", "Si", "Mg", "Mg", "Mg", "Mg", "N", "N", "N", "N", "N", "N", "N", "N", "Mg", "Mg", "Mg", "Mg", "Si", "Si", "Si", "Si", "N", "N", "N", "N", "N", "N", "N", "N", "Si", "Si", "Si", "Si", "Mg", "Mg", "Mg", "Mg", "N", "N", "N", "N", "N", "N", "N", "N", "Mg", "Mg", "Mg", "Mg", "Si", "Si", "Si", "Si", "N", "N", "N", "N", "Rh", "Rh", "Rh", "Rh", "Rh", "Rh", "Rh", "Rh", "Rh", "Rh", "Rh", "Rh", "Rh", "Rh", "Rh", "Rh", "Rh", "Rh", "Rh", "Rh", "Rh", "Rh", "Rh", "Rh", "Rh", "Rh", "Rh", "Rh", "Rh", "Rh", "Rh", "Rh", "Rh", "Rh", "Rh", "Rh", "Rh", "Rh", "Rh", "Rh", "Rh", "Rh", "Rh", "Rh", "Rh", "Rh", "Rh", "Rh", "Rh", "Rh", "Rh", "Rh", "Rh", "Rh", "Rh", "Rh"], "positions_angstrom": [[-12.918, 3.154, 5.5], [-7.94, 3.154, 5.5], [-2.961, 3.154, 5.5], [-17.897, 3.154, 5.5], [-12.365, 4.611, 5.992], [-7.386, 4.611, 5.992], [-2.408, 4.611, 5.992], [-17.344, 4.611, 5.992], [-9.965, 3.083, 5.652], [-4.986, 3.083, 5.652], [-0.007, 3.083, 5.652], [-14.943, 3.083, 5.652], [-10.74, 4.98, 5.897], [-5.761, 4.98, 5.897], [-0.783, 4.98, 5.897], [-15.719, 4.98, 5.897], [-13.225, 0.272, 7.119], [-8.246, 0.272, 7.119], [-3.268, 0.272, 7.119], [-18.204, 0.272, 7.119], [-12.497, 2.146, 7.232], [-7.518, 2.146, 7.232], [-2.54, 2.146, 7.232], [-17.476, 2.146, 7.232], [-14.958, 0.374, 7.292], [-9.979, 0.374, 7.292], [-5.001, 0.374, 7.292], [-0.022, 0.374, 7.292], [-10.403, 2.058, 7.475], [-5.424, 2.058, 7.475], [-0.446, 2.058, 7.475], [-15.382, 2.058, 7.475], [-10.403, 4.689, 8.716], [-5.425, 4.689, 8.716], [-0.446, 4.689, 8.716], [-15.382, 4.689, 8.716], [-14.933, 2.996, 8.892], [-9.954, 2.996, 8.892], [-4.976, 2.996, 8.892], [-19.912, 2.996, 8.892], [-12.513, 4.809, 8.953], [-7.534, 4.809, 8.953], [-2.556, 4.809, 8.953], [-17.492, 4.809, 8.953], [-13.203, 2.875, 9.087], [-8.224, 2.875, 9.087], [-3.245, 2.875, 9.087], [-18.181, 2.875, 9.087], [-10.716, 2.374, 10.322], [-5.738, 2.374, 10.322], [-0.759, 2.374, 10.322], [-15.695, 2.374, 10.322], [-10.017, 0.445, 10.502], [-5.038, 0.445, 10.502], [-0.06, 0.445, 10.502], [-14.996, 0.445, 10.502], [-12.446, 2.261, 10.52], [-7.467, 2.261, 10.52], [-2.489, 2.261, 10.52], [-17.425, 2.261, 10.52], [-12.893, 0.573, 10.713], [-7.914, 0.573, 10.713], [-2.935, 0.573, 10.713], [-17.871, 0.573, 10.713], [-12.884, 3.201, 11.946], [-7.917, 3.202, 11.938], [-2.942, 3.206, 11.927], [-17.863, 3.203, 11.936], [-12.452, 4.898, 12.142], [-7.477, 4.894, 12.128], [-2.48, 4.888, 12.102], [-17.417, 4.894, 12.13], [-10.041, 3.073, 12.156], [-5.049, 3.08, 12.136], [-0.047, 3.074, 12.126], [-14.994, 3.074, 12.148], [-10.719, 5.022, 12.326], [-5.745, 5.014, 12.311], [-0.753, 5.0, 12.291], [-15.69, 5.014, 12.319], [-13.215, 0.24, 13.581], [-8.226, 0.253, 13.56], [-3.247, 0.268, 13.506], [-18.176, 0.253, 13.556], [-12.541, 2.189, 13.779], [-7.539, 2.185, 13.74], [-2.543, 2.174, 13.7], [-17.46, 2.178, 13.728], [-14.949, 0.365, 13.76], [-9.959, 0.371, 13.755], [-4.967, 0.379, 13.715], [-19.9, 0.37, 13.704], [-10.407, 2.059, 13.981], [-5.416, 2.062, 13.95], [-0.463, 2.045, 13.913], [-15.379, 2.06, 13.964], [-10.422, 4.687, 15.15], [-5.369, 4.691, 15.123], [-0.445, 4.672, 15.075], [-15.461, 4.693, 15.15], [-15.003, 3.025, 15.391], [-9.954, 3.026, 15.383], [-4.934, 3.02, 15.345], [0.01, 3.007, 15.298], [-12.501, 4.786, 15.423], [-7.449, 4.786, 15.356], [-2.536, 4.766, 15.245], [-17.559, 4.797, 15.451], [-13.279, 2.906, 15.608], [-8.221, 2.916, 15.568], [-3.213, 2.894, 15.532], [-18.211, 2.854, 15.514], [-10.789, 2.374, 16.77], [-5.684, 2.384, 16.767], [-0.688, 2.44, 16.762], [-15.875, 2.351, 16.744], [-9.931, 0.454, 16.872], [-4.846, 0.448, 16.842], [-0.501, 0.341, 16.886], [-15.048, 0.453, 16.888], [-12.52, 2.203, 17.009], [-7.416, 2.209, 16.942], [-2.423, 2.251, 16.936], [-17.618, 2.198, 17.007], [-12.976, 0.539, 17.114], [-7.882, 0.557, 17.004], [-2.716, 0.545, 16.958], [-17.917, 0.478, 17.315], [-16.579, 5.454, 18.969], [-13.541, 5.461, 19.042], [-10.844, 5.445, 19.182], [-7.921, 5.465, 18.975], [-5.149, 5.442, 19.256], [-2.419, 5.468, 18.981], [-19.159, 5.446, 18.991], [-16.209, 8.14, 18.797], [-13.55, 8.112, 19.06], [-10.729, 8.107, 18.855], [-7.964, 8.121, 19.092], [-5.185, 8.084, 18.833], [-2.336, 8.129, 19.142], [-19.529, 8.089, 18.65], [-17.914, 6.801, 20.862], [-15.095, 6.781, 20.822], [-12.23, 6.799, 20.893], [-9.392, 6.778, 20.835], [-6.574, 6.794, 20.87], [-3.71, 6.794, 20.868], [-0.792, 6.779, 20.794], [-17.911, 4.112, 20.848], [-15.125, 4.173, 20.828], [-12.233, 4.124, 20.887], [-9.417, 4.156, 20.847], [-6.575, 4.138, 20.874], [-3.727, 4.131, 20.875], [-0.771, 4.175, 20.793], [-16.502, 5.467, 22.694], [-13.657, 5.467, 22.694], [-10.812, 5.467, 22.694], [-7.967, 5.467, 22.694], [-5.122, 5.467, 22.694], [-2.277, 5.467, 22.694], [-19.347, 5.467, 22.694], [-16.502, 8.099, 22.694], [-13.657, 8.099, 22.694], [-10.812, 8.099, 22.694], [-7.967, 8.099, 22.694], [-5.122, 8.099, 22.694], [-2.277, 8.099, 22.694], [-19.347, 8.099, 22.694], [-17.924, 6.783, 24.588], [-15.079, 6.783, 24.588], [-12.234, 6.783, 24.588], [-9.389, 6.783, 24.588], [-6.544, 6.783, 24.588], [-3.699, 6.783, 24.588], [-0.854, 6.783, 24.588], [-17.924, 4.152, 24.588], [-15.079, 4.152, 24.588], [-12.234, 4.152, 24.588], [-9.389, 4.152, 24.588], [-6.544, 4.152, 24.588], [-3.699, 4.152, 24.588], [-0.854, 4.152, 24.588]]}, "run_times": ["search of a film's placings with PET-MAD (184 atoms): 121 s on 16 vCPUs (AMD EPYC).", "r²SCAN+rVV10 relaxation of a slab, 5 runs (56 to 184 atoms): 31 to 1,406 s each on 16 vCPUs (AMD EPYC, Intel Xeon).", "r²SCAN+rVV10 levels of a slab (184 atoms): 292 s on 16 vCPUs (Intel Xeon)."]}